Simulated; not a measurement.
{"formula": "Sc4GeTe2S", "space_group": "P2/m", "property": "Bader charges", "method": {"name": "r²SCAN, with Bader's analysis of the density", "program": "our DFT code", "known_error": "In our tests on over 100 crystals, our DFT code's and VASP's mean charges of an element differed by 0.01 e in the median, and by about 0.3 e at most, in perchlorates, where our DFT code's match a calculation with all the electrons."}, "notes": ["A Bader charge is not an oxidation state: in a salt it's usually smaller, and in an alloy it also counts how the atoms share the space.", "Our own script averages the atoms' charges, and gives any maximum of the density on a bond between two like atoms of a non-metal or metalloid to those atoms.", "Electrons between the atoms, as in an electride, count as an atom's unless the density has a maximum there.", "The values leave out spin–orbit coupling."], "values": {"mean_charges_e": {"Sc": 1.59, "Ge": -2.03, "Te": -1.33, "S": -1.65}, "mean_basin_volumes_Å3": {"Sc": 11.8, "Ge": 31.2, "Te": 36.5, "S": 27.2}}, "structure": {"cell": {"a": 6.822, "b": 3.943, "c": 7.024, "beta": 108.99}, "sites": [["Sc", "2m", 0.2645, 0, 0.7923], ["Sc", "2n", 0.237, 0.5, 0.2137], ["Ge", "1a", 0, 0, 0], ["Te", "1f", 0, 0.5, 0.5], ["Te", "1g", 0.5, 0, 0.5], ["S", "1e", 0.5, 0.5, 0]], "relaxed_in": "r²SCAN", "starting_structure": "a calculated one from the Alexandria database"}, "ground_state": {"method": "r²SCAN", "program": "our DFT code", "energy_above_hull_meV_per_atom": 22, "magnetic_order": "none"}, "run_times": {"this_property": ["Our DFT code, r²SCAN single point with Bader charges (8 atoms, 490 k-points): 12 s on 16 vCPUs (AMD EPYC)."]}}